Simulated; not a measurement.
{"formula": "MgAg2Zn3", "space_group": "C2/m", "property": "optical response and colour of a metal", "method": {"name": "r²SCAN", "program": "dft", "known_error": "In our tests on 21 metals, its reflectance near 633 nm missed the measured one by 4 percentage points in the median, but by 19 to 28 in copper, TiN and AuAl₂, and in an earlier test by 38 in VN."}, "notes": ["The spectrum is that of independent particles, without local fields or spin–orbit coupling. The free electrons' damping isn't calculated, but taken as 0.1 eV. The transitions between bands are smeared by 0.1 eV, and their lifetimes, which would smooth peaks and dips, are left out.", "A reflectance is a flat surface's at normal incidence, and the colour is that of its mirror reflection in daylight. They and ε are means over polarisations. The film is free-standing and has that mean ε, and the sunlight is AM1.5G. The sphere is far smaller than the wavelength, and a value for a range is a mean over photon energy.", "r²SCAN puts the filled d bands of Ag too high, so any transitions from them begin too low, in a true metal by some tenths of an eV.", "The lowest plasmon is taken as the first energy at which ε₁ rises through zero with an ε₂ under 2, or under 5 if that zero is sharp. The strongest peak of energy loss can lie far higher. Over 8 eV ε₁ often grazes zero, so the plasmon can be many eV wide, and another zero could have counted. Its energy hasn't been tested against measurement."], "structure": {"cell": {"a": 12.143, "b": 3.869, "c": 9.051, "beta": 116.48}, "sites": [["Mg", "4i", 0.1302, 0, 0.133], ["Ag", "4i", 0.2879, 0, 0.6249], ["Ag", "4i", 0.4501, 0, 0.1263], ["Zn", "4i", 0.0379, 0, 0.3802], ["Zn", "4i", 0.2027, 0, 0.8676], ["Zn", "4i", 0.3826, 0, 0.3851]], "relaxed_in": "r²SCAN", "starting_structure": "a calculated one from the Alexandria database"}, "values": {"unscreened_plasma_energy_of_free_electrons_eV": 7.79, "least_unscreened_plasma_energy_over_polarisations_eV": 7.35, "polarisation_of_plasmon_and_onset": "in the direction in which the crystal conducts best", "lowest_plasmon_eV": 9.95, "interband_onset_eV": null, "reflectance_percent": {"450 nm": 76, "550 nm": 75, "633 nm": 76, "650 nm": 76}, "permittivity_at_633_nm": {"ε1": -21, "ε2": 20}, "interband_ε2": {"0.5 eV": 61, "0.75 eV": 49, "1 eV": 33, "1.25 eV": 29, "1.5 eV": 24, "2 eV": 18, "3 eV": 7.6, "5 eV": 2.4}, "plasmonic_quality_−ε1/ε2_at_633_nm": 1.1, "colour_CIELAB": {"L*": 90, "a*": 1, "b*": -1, "C*": 1}, "sunlight_absorbed_by_an_opaque_piece_percent": 20, "daylight_through_a_10_nm_film_percent": 19, "width_of_hyperbolic_range_eV": 0.0, "absorption_of_a_small_sphere_in_water_um2_per_um3": {"400 to 700 nm": 10, "700 to 1350 nm": 2.4}, "mean_interband_ε2_from_800_to_2500_nm": 37}, "ground_state": {"method": "r²SCAN", "program": "dft", "energy_above_hull_meV_per_atom": 48, "magnetic_order": "none"}, "notes_on_the_results": {"notes": ["The free electrons' plasma energy is 7.79 eV (8.4 along b, 7.5 at 26° from c and 7.4 at 53° from a). The plasmon is given for light polarised in the direction in which the crystal conducts best. With the transitions between bands, the lowest plasmon lies at 9.95 eV, where that polarisation's ε₁ rises through zero and ε₂, with the free electrons' part, is 1.4.", "For light polarised in the direction in which the crystal conducts best, the ε₂ of the transitions between bands is already over 1 at 0.3 eV, the lowest energy that is looked at, so no onset is given. A clear window, in which it stays under 1 just above the plasmon, is looked for only where the plasmon lies under 5 eV.", "At 633 nm, depending on the polarisation, the reflectance runs from 70 to 79%, a contrast of 9 points.", "The absorption of a small sphere of it in water has no strong, clear peak between 0.5 and 5 eV, but rises to 221 μm² per μm³ by 5 eV. The sphere's plasmon needs ε₁ near −3.5 and a small ε₂."]}, "run_times": {"this_property": ["r²SCAN single point with independent-particle optics (12 atoms, 400 k-points, 144 bands, k·p interpolation between the k-points): 85 s on 16 vCPUs (Intel Xeon)."]}}